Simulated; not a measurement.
{"material": "amorphous Si₇₁H₂₉ at 2.209 g/cm³", "family": "covalent amorphous films", "design": {"base": "Si", "second": "H", "second_percent": 29, "third": null, "third_percent": 0, "fourth": null, "fourth_percent": 0, "packing": 101}, "nominal_atomic_percent": {"H": 29.0, "Si": 71.0}, "method": "One cell of this glass, which learned potentials quenched from the melt and DFT then relaxed. One cell's values scatter about the glass's. Springs hindered gas molecules from forming while it was hot, and where there is Si they also hinder any O from bonding to C or H. The density is an input. So fast a quench leaves far more dangling bonds than a real film has, and the composition may really crystallise or unmix. VASP then calculated the cells in r²SCAN+rVV10 at one k-point, without spin. A cell counts as relaxed if no force is over 0.15 eV/Å. A learned potential proposes how the ions follow a strain or a field, and directions in which it slides are pinned. That can leave one cell's modulus a fifth too high. The moduli are Voigt's averages, an upper bound. Neighbours are counted within 0.4 Å of the sum of their covalent radii but not across four-membered rings, and their means are over the atoms other than hydrogen. The mean bond length averages each kind of bond's median, and leaves out bonds to hydrogen. The formation energy is from the elements' crystals and molecules, whose runs had their own cutoff and k-meshes, with no correction. The electrons' responses are plain r²SCAN's. The spectrum is of independent electrons on a finer mesh, with the empty bands raised by HSE06's shift. The index is at 633 nm, from ε∞ in a finite field, with that spectrum's dispersion. A defect's absorption can pull a cell's index below √ε∞.", "check_against_measurements": {"summary": "Against measurements on deposited films, at their measured densities, this method's mean error, and its root-mean-square error in a change, were: Young's modulus 15% high and 31% (9 cases, and 4 with no value); index 31% high and 76% (10 cases, and 7 with no value); dielectric constant κ 4% low and 23% (13 cases, and 1 with no value). Over amorphous materials of all sorts, they were 1% high and 2% for 50 bond lengths, and 1% high and 13% for 53 coordination numbers. The index did no better than predicting no change. No formation energy or thermal conductivity was compared.", "properties": {"Young's modulus": {"bar": "missed, with an error in a change of 31%, against a bar of 22% and 143% for predicting no change", "least_change_taken_as_resolved": "37%"}, "dielectric constant κ": {"bar": "missed, with an error in a change of 23%, against a bar of 15% and 40% for predicting no change", "least_change_taken_as_resolved": "27%"}, "mean bond length": {"bar": "missed, with an error in a change of 2.7% among films, against a bar of 2% and 22% for predicting no change", "least_change_taken_as_resolved": "4%"}, "mean coordination number": {"bar": "missed, with an error in a change of 13% (15% among films), against a bar of 10% and 69% for predicting no change", "least_change_taken_as_resolved": "17%"}}, "failed": {"refractive index": "an error in a change of 76%, against a bar of 3.5% and 18% for predicting no change"}}, "atoms_in_the_cell": {"H": 36, "Si": 88}, "density_g_per_cm3": 2.209, "youngs_modulus_gpa": 80.79, "mean_coordination": 4.0, "mean_bond_length_angstrom": 2.321, "formation_energy_ev_per_atom": 0.24, "pressure_gpa": 5.016, "bulk_modulus_gpa": 69.65, "shear_modulus_gpa": 30.914, "hse06_gap_between_levels_at_gamma_ev": 0.572, "failures": ["It gave no response to a field. Its ε∞ was very uneven or far too large, as a level in the gap can make it, and is left out."], "structure_from_the_learned_potential": {"cubic_cell_side_angstrom": 12.353, "positions_angstrom": {"H": [[0.271, 0.885, 0.512], [12.021, 0.233, 3.706], [0.435, 6.426, 3.861], [2.327, 12.217, 4.697], [6.255, 5.458, 4.141], [11.079, 0.866, 1.92], [12.006, 8.717, 4.272], [3.426, 8.412, 2.149], [1.297, 7.845, 3.045], [4.112, 2.704, 1.979], [4.258, 9.54, 6.959], [0.292, 8.936, 12.263], [3.386, 4.742, 5.653], [2.188, 3.447, 6.21], [4.132, 4.919, 2.61], [5.062, 3.276, 10.733], [0.545, 10.689, 3.534], [3.854, 1.796, 11.502], [3.558, 6.876, 3.92], [2.694, 10.036, 4.049], [2.299, 1.269, 0.93], [10.637, 1.568, 11.175], [3.216, 1.211, 3.56], [0.91, 5.18, 5.8], [2.373, 11.783, 2.476], [1.925, 5.593, 1.866], [3.182, 3.578, 4.005], [2.826, 3.334, 0.612], [9.594, 3.223, 12.212], [11.73, 9.059, 1.799], [3.408, 10.2, 12.318], [2.056, 1.126, 9.097], [1.419, 3.377, 2.657], [11.899, 2.793, 12.197], [5.015, 0.248, 4.998], [1.73, 8.543, 5.008]], "Si": [[10.394, 8.715, 6.909], [4.156, 9.9, 4.268], [3.743, 5.18, 8.756], [1.202, 5.713, 0.561], [10.226, 11.099, 0.02], [9.63, 12.191, 8.924], [6.461, 0.976, 9.279], [7.368, 7.032, 7.245], [1.781, 0.349, 5.987], [6.271, 11.182, 9.98], [10.312, 9.334, 1.416], [6.101, 7.261, 2.209], [4.499, 4.878, 6.617], [10.721, 6.023, 9.686], [1.585, 8.22, 6.441], [3.741, 8.117, 11.688], [7.091, 1.533, 1.475], [5.59, 8.974, 0.733], [12.163, 9.516, 9.616], [7.922, 2.756, 9.755], [9.749, 6.592, 4.152], [1.055, 2.597, 5.798], [12.109, 4.167, 9.29], [7.878, 0.334, 7.494], [6.504, 10.981, 12.221], [1.967, 8.644, 2.005], [8.815, 5.526, 5.987], [7.553, 1.032, 3.672], [10.639, 6.475, 7.394], [8.175, 9.233, 7.204], [1.252, 10.836, 2.249], [5.438, 10.562, 2.5], [11.71, 5.496, 3.448], [10.019, 10.259, 10.185], [10.571, 8.653, 4.652], [2.32, 3.951, 11.711], [1.419, 7.924, 12.191], [5.335, 6.937, 6.224], [4.48, 8.467, 9.517], [0.755, 0.829, 9.767], [5.043, 5.284, 1.504], [0.061, 9.698, 7.371], [3.793, 3.208, 9.943], [6.665, 3.743, 0.826], [7.463, 11.052, 3.72], [10.129, 3.719, 1.158], [8.357, 0.059, 0.165], [3.963, 2.477, 3.426], [1.468, 5.75, 8.872], [5.46, 5.752, 10.243], [8.729, 6.396, 10.889], [0.302, 7.316, 10.145], [7.281, 4.517, 11.061], [3.498, 12.111, 7.519], [6.958, 7.467, 9.59], [7.196, 10.98, 6.047], [11.649, 2.941, 7.331], [9.652, 10.357, 3.433], [7.892, 9.62, 9.466], [0.304, 3.304, 3.642], [3.754, 8.189, 7.357], [11.52, 0.777, 8.1], [9.701, 3.367, 6.155], [4.107, 10.736, 9.334], [3.92, 5.839, 11.956], [9.595, 1.748, 4.449], [0.556, 6.205, 6.811], [10.928, 2.161, 2.624], [4.495, 1.662, 8.331], [12.136, 11.724, 6.413], [5.302, 0.114, 1.225], [10.861, 12.125, 4.512], [8.263, 4.451, 2.292], [5.706, 2.925, 6.787], [5.962, 2.395, 4.582], [8.322, 6.715, 2.345], [0.426, 2.777, 10.999], [7.243, 4.353, 4.375], [9.263, 1.206, 10.72], [7.946, 2.659, 7.444], [3.056, 11.232, 11.293], [3.433, 0.769, 0.137], [11.324, 5.681, 1.146], [9.646, 7.243, 0.567], [4.802, 7.673, 4.128], [0.003, 11.784, 0.514], [4.922, 11.373, 5.864], [0.864, 11.148, 10.843]]}}, "structure_relaxed_by_dft": {"cubic_cell_side_angstrom": 12.353, "positions_angstrom": {"H": [[0.369, 0.846, 0.55], [12.041, 0.196, 3.651], [0.44, 6.478, 3.838], [2.37, 12.303, 4.676], [6.129, 5.396, 4.053], [11.116, 0.947, 1.9], [12.035, 8.719, 4.225], [3.498, 8.404, 2.137], [1.365, 7.772, 2.988], [4.13, 2.699, 1.972], [4.275, 9.574, 6.96], [0.363, 8.881, 12.221], [3.42, 4.792, 5.574], [2.194, 3.52, 6.316], [4.057, 4.874, 2.646], [5.005, 3.315, 10.78], [0.617, 10.652, 3.573], [3.909, 1.848, 11.614], [3.526, 6.879, 4.002], [2.681, 10.08, 4.086], [2.332, 1.246, 1.037], [10.607, 1.554, 11.144], [3.346, 1.009, 3.418], [0.851, 5.231, 5.725], [2.423, 11.716, 2.397], [1.869, 5.527, 1.733], [3.126, 3.323, 4.083], [2.752, 3.365, 0.647], [9.568, 3.236, 12.228], [11.755, 9.031, 1.746], [3.449, 10.205, 12.288], [2.026, 1.145, 9.168], [1.445, 3.469, 2.686], [11.805, 2.688, 12.265], [5.073, 0.26, 5.016], [1.826, 8.529, 5.07]], "Si": [[10.456, 8.724, 6.91], [4.138, 9.925, 4.292], [3.688, 5.242, 8.723], [1.143, 5.71, 0.432], [10.24, 11.152, 0.029], [9.622, 12.205, 8.869], [6.433, 0.961, 9.289], [7.428, 7.036, 7.245], [1.8, 0.422, 5.959], [6.26, 11.159, 9.955], [10.338, 9.346, 1.378], [6.085, 7.225, 2.258], [4.501, 4.915, 6.587], [10.641, 5.961, 9.718], [1.644, 8.204, 6.505], [3.841, 8.143, 11.735], [7.102, 1.535, 1.467], [5.65, 8.965, 0.79], [12.147, 9.514, 9.62], [7.89, 2.761, 9.739], [9.753, 6.593, 4.174], [1.076, 2.676, 5.829], [12.041, 4.102, 9.376], [7.837, 0.345, 7.49], [6.526, 10.938, 12.189], [2.033, 8.591, 1.954], [8.731, 5.487, 5.922], [7.588, 1.043, 3.67], [10.666, 6.484, 7.443], [8.228, 9.246, 7.179], [1.281, 10.771, 2.252], [5.437, 10.562, 2.523], [11.708, 5.551, 3.425], [10.013, 10.32, 10.187], [10.607, 8.647, 4.649], [2.213, 3.903, 11.722], [1.52, 7.914, 12.113], [5.393, 6.965, 6.23], [4.549, 8.543, 9.562], [0.706, 0.78, 9.778], [4.999, 5.26, 1.568], [0.112, 9.723, 7.378], [3.746, 3.283, 9.962], [6.597, 3.728, 0.819], [7.473, 11.06, 3.705], [10.093, 3.763, 1.166], [8.336, 0.06, 0.128], [3.988, 2.339, 3.396], [1.4, 5.672, 8.871], [5.379, 5.737, 10.259], [8.654, 6.38, 10.918], [0.182, 7.271, 10.078], [7.211, 4.501, 11.06], [3.493, 12.183, 7.507], [6.965, 7.497, 9.571], [7.192, 10.978, 6.036], [11.649, 2.956, 7.358], [9.661, 10.338, 3.414], [7.919, 9.631, 9.438], [0.314, 3.373, 3.656], [3.835, 8.208, 7.403], [11.522, 0.768, 8.062], [9.714, 3.394, 6.168], [4.054, 10.788, 9.315], [3.902, 5.866, 12.009], [9.625, 1.751, 4.462], [0.562, 6.2, 6.81], [10.943, 2.223, 2.631], [4.484, 1.722, 8.355], [12.182, 11.731, 6.377], [5.338, 0.08, 1.198], [10.885, 12.111, 4.485], [8.203, 4.492, 2.251], [5.699, 2.943, 6.782], [5.967, 2.369, 4.581], [8.318, 6.757, 2.374], [0.341, 2.674, 11.074], [7.188, 4.363, 4.332], [9.233, 1.203, 10.672], [7.947, 2.667, 7.428], [3.066, 11.264, 11.303], [3.443, 0.788, 0.185], [11.283, 5.727, 1.113], [9.602, 7.278, 0.562], [4.775, 7.689, 4.159], [0.022, 11.762, 0.559], [4.926, 11.387, 5.879], [0.862, 11.106, 10.876]]}}, "run_times": ["melt and quenches on learned NEPs in LAMMPS, and an anneal on PET-MAD-S 1.6, 6 runs (124 to 125 atoms): 6,693 to 6,992 s each on 4 vCPUs (AMD EPYC).", "r²SCAN+rVV10 relaxation in VASP, 6 runs (124 to 125 atoms): 278 to 870 s each on 16 vCPUs (AMD EPYC, Intel Xeon).", "r²SCAN response to a field in VASP, 3 runs (124 to 125 atoms): 930 to 1,624 s each on 16 vCPUs (AMD EPYC, Intel Xeon).", "r²SCAN+rVV10 force constants in VASP, 3 runs (124 to 125 atoms): 356 to 966 s each on 16 vCPUs (AMD EPYC, Intel Xeon).", "r²SCAN+rVV10 elastic constants in VASP, 6 runs (124 to 125 atoms): 681 to 1,319 s each on 16 vCPUs (AMD EPYC, Intel Xeon).", "HSE06 levels in VASP, 4 runs (124 to 125 atoms): 91 to 138 s each on 16 vCPUs (AMD EPYC).", "r²SCAN optical spectrum in VASP, 4 runs (124 to 125 atoms): 281 to 465 s each on 16 vCPUs (AMD EPYC, Intel Xeon).", "r²SCAN response to a field in VASP, with no result: 67 s on 16 vCPUs (AMD EPYC)."]}